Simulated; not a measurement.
{"series": "Si on Ge in rutile GeO₂", "what_changes": "the dopant's concentration, and with it the shape of its ordered array", "about": "These values are gathered from the members' own records, and the series may have further members that aren't given here. A pair of members is compared in the methods that have both. The methods disagree on it if two put it in opposite orders, each by more than any stated margin, and it's otherwise too close to tell if one is within that margin. Signs are counted likewise. A percentage is null where the mean size is within the margin. Agreement between methods doesn't show that they're right.", "quantities": [{"quantity": "free electrons for each dopant, with holes negative", "methods_and_checks": ["Plane-wave PAW calculations in VASP 6.6.1 (our patched build) of ordered supercells with the undoped lattice, on r²SCAN's structures (with rVV10 in a layered host), with no spin–orbit coupling. Our own script unfolds their bands onto the host's."], "members": [{"member": "2.08% of the Ge sites (7.5×10²⁰ cm⁻³)", "r²SCAN": 0.0, "TASK": 0.0, "LAK": 0.0}, {"member": "4.17% of the Ge sites (1.5×10²¹ cm⁻³)", "HSE06": 0.0, "r²SCAN": 0.0, "TASK": 0.0, "LAK": 0.0}, {"member": "6.25% of the Ge sites (2.2×10²¹ cm⁻³)", "HSE06": 0.0, "r²SCAN": 0.0, "TASK": 0.0, "LAK": 0.0}], "agreement": {"margin": 0.15, "all methods": {"on_each_member's_sign": {"agree": 0, "disagree": 0, "too_close_to_tell": 3}, "on_each_pair's_order": {"agree": 0, "disagree": 0, "too_close_to_tell": 3}}, "TASK against r²SCAN": {"on_each_member's_sign": {"agree": 0, "disagree": 0, "too_close_to_tell": 3}, "on_each_pair's_order": {"agree": 0, "disagree": 0, "too_close_to_tell": 3}, "mean_difference": 0.0, "mean_absolute_difference_as_percent_of_the_mean_size": null, "mean_absolute_difference_in_changes_between_members_as_percent_of_their_mean_size": null}, "LAK against r²SCAN": {"on_each_member's_sign": {"agree": 0, "disagree": 0, "too_close_to_tell": 3}, "on_each_pair's_order": {"agree": 0, "disagree": 0, "too_close_to_tell": 3}, "mean_difference": 0.0, "mean_absolute_difference_as_percent_of_the_mean_size": null, "mean_absolute_difference_in_changes_between_members_as_percent_of_their_mean_size": null}, "HSE06 against r²SCAN": {"on_each_member's_sign": {"agree": 0, "disagree": 0, "too_close_to_tell": 2}, "on_each_pair's_order": {"agree": 0, "disagree": 0, "too_close_to_tell": 1}, "mean_difference": 0.0, "mean_absolute_difference_as_percent_of_the_mean_size": null, "mean_absolute_difference_in_changes_between_members_as_percent_of_their_mean_size": null}}}, {"quantity": "the gap between the cell's own filled and empty bands, at the undoped lattice, in eV", "methods_and_checks": ["Plane-wave PAW calculations in VASP 6.6.1 (our patched build) of ordered supercells with the undoped lattice, on r²SCAN's structures (with rVV10 in a layered host), with no spin–orbit coupling. Our own script unfolds their bands onto the host's. It's over the k-points that were run, and counts the dopant's own bands. It's negative where they overlap, and isn't given where the carriers are clearly free or a band is partly filled."], "members": [{"member": "2.08% of the Ge sites (7.5×10²⁰ cm⁻³)", "r²SCAN": 2.453, "TASK": 3.381, "LAK": 2.865}, {"member": "4.17% of the Ge sites (1.5×10²¹ cm⁻³)", "HSE06": 3.717, "r²SCAN": 2.456, "TASK": 3.389, "LAK": 2.863}, {"member": "6.25% of the Ge sites (2.2×10²¹ cm⁻³)", "HSE06": 3.719, "r²SCAN": 2.461, "TASK": 3.391, "LAK": 2.86}], "agreement": {"margin": 0.01, "all methods": {"on_each_member's_sign": {"agree": 3, "disagree": 0}, "on_each_pair's_order": {"agree": 0, "disagree": 0, "too_close_to_tell": 3}}, "TASK against r²SCAN": {"on_each_member's_sign": {"agree": 3, "disagree": 0}, "on_each_pair's_order": {"agree": 0, "disagree": 0, "too_close_to_tell": 3}, "mean_difference": 0.93, "mean_absolute_difference_as_percent_of_the_mean_size": 37.9, "mean_absolute_difference_in_changes_between_members_as_percent_of_their_mean_size": null}, "LAK against r²SCAN": {"on_each_member's_sign": {"agree": 3, "disagree": 0}, "on_each_pair's_order": {"agree": 0, "disagree": 0, "too_close_to_tell": 3}, "mean_difference": 0.406, "mean_absolute_difference_as_percent_of_the_mean_size": 16.5, "mean_absolute_difference_in_changes_between_members_as_percent_of_their_mean_size": null}, "HSE06 against r²SCAN": {"on_each_member's_sign": {"agree": 2, "disagree": 0}, "on_each_pair's_order": {"agree": 0, "disagree": 0, "too_close_to_tell": 1}, "mean_difference": 1.26, "mean_absolute_difference_as_percent_of_the_mean_size": 51.2, "mean_absolute_difference_in_changes_between_members_as_percent_of_their_mean_size": null}}}, {"quantity": "the change in the gap between the host's band edges, at the undoped lattice, in eV", "methods_and_checks": ["Plane-wave PAW calculations in VASP 6.6.1 (our patched build) of ordered supercells with the undoped lattice, on r²SCAN's structures (with rVV10 in a layered host), with no spin–orbit coupling. Our own script unfolds their bands onto the host's. None of these functionals has the carriers' dynamical screening, which narrows a real doped crystal's gap, and only the hybrid has part of their exchange. The gap's narrowing by carriers missed our check: for Si in β-Ga₂O₃ and Zn in GaAs, HSE06 gave only about 12% of that inferred from measurements, and the meta-GGAs about 5%. For 11 isovalent dopants in tetrahedral hosts and In₂O₃, HSE06's change of gap, with the lattice free, always had the measured sign, and a median error of 0.02 eV, or 18% (15 to 34% in the meta-GGAs). It missed our check on the differences between one host's dopants. The array's shape matters. For 147 dopants in two shapes of cell, scaled to one concentration, r²SCAN's change of gap differed by a median of 0.012 eV (28% of it), and for one in ten by over 0.04 eV, or more than its own size. The edges are the host's own, at Γ and at Γ, and each is the mean of any states that the dopant splits, at one k-point of the cell. Its own states, a split-off one or another valley may lie further into the gap."], "members": [{"member": "2.08% of the Ge sites (7.5×10²⁰ cm⁻³)", "r²SCAN": 0.001, "TASK": 0.003, "LAK": -0.004}, {"member": "4.17% of the Ge sites (1.5×10²¹ cm⁻³)", "HSE06": -0.003, "r²SCAN": 0.002, "TASK": 0.003, "LAK": -0.007}, {"member": "6.25% of the Ge sites (2.2×10²¹ cm⁻³)", "HSE06": -0.001, "r²SCAN": 0.007, "TASK": 0.012, "LAK": -0.006}], "agreement": {"margin": 0.01, "all methods": {"on_each_member's_sign": {"agree": 0, "disagree": 0, "too_close_to_tell": 3}, "on_each_pair's_order": {"agree": 0, "disagree": 0, "too_close_to_tell": 3}}, "TASK against r²SCAN": {"on_each_member's_sign": {"agree": 0, "disagree": 0, "too_close_to_tell": 3}, "on_each_pair's_order": {"agree": 0, "disagree": 0, "too_close_to_tell": 3}, "mean_difference": 0.00267, "mean_absolute_difference_as_percent_of_the_mean_size": null, "mean_absolute_difference_in_changes_between_members_as_percent_of_their_mean_size": null}, "LAK against r²SCAN": {"on_each_member's_sign": {"agree": 0, "disagree": 0, "too_close_to_tell": 3}, "on_each_pair's_order": {"agree": 0, "disagree": 0, "too_close_to_tell": 3}, "mean_difference": -0.009, "mean_absolute_difference_as_percent_of_the_mean_size": null, "mean_absolute_difference_in_changes_between_members_as_percent_of_their_mean_size": null}, "HSE06 against r²SCAN": {"on_each_member's_sign": {"agree": 0, "disagree": 0, "too_close_to_tell": 2}, "on_each_pair's_order": {"agree": 0, "disagree": 0, "too_close_to_tell": 1}, "mean_difference": -0.0065, "mean_absolute_difference_as_percent_of_the_mean_size": null, "mean_absolute_difference_in_changes_between_members_as_percent_of_their_mean_size": null}}}, {"quantity": "the change in the gap once the lattice is free, in eV", "methods_and_checks": ["Plane-wave PAW calculations in VASP 6.6.1 (our patched build) of ordered supercells with the undoped lattice, on r²SCAN's structures (with rVV10 in a layered host), with no spin–orbit coupling. Our own script unfolds their bands onto the host's. None of these functionals has the carriers' dynamical screening, which narrows a real doped crystal's gap, and only the hybrid has part of their exchange. The gap's narrowing by carriers missed our check: for Si in β-Ga₂O₃ and Zn in GaAs, HSE06 gave only about 12% of that inferred from measurements, and the meta-GGAs about 5%. For 11 isovalent dopants in tetrahedral hosts and In₂O₃, HSE06's change of gap, with the lattice free, always had the measured sign, and a median error of 0.02 eV, or 18% (15 to 34% in the meta-GGAs). It missed our check on the differences between one host's dopants. The array's shape matters. For 147 dopants in two shapes of cell, scaled to one concentration, r²SCAN's change of gap differed by a median of 0.012 eV (28% of it), and for one in ten by over 0.04 eV, or more than its own size. The edges are the host's own, at Γ and at Γ, and each is the mean of any states that the dopant splits, at one k-point of the cell. Its own states, a split-off one or another valley may lie further into the gap. To that is added the undoped host's change of gap, in r²SCAN, under the strain that would free the doped cell."], "members": [{"member": "2.08% of the Ge sites (7.5×10²⁰ cm⁻³)", "r²SCAN": 0.051, "TASK": 0.053, "LAK": 0.046}, {"member": "4.17% of the Ge sites (1.5×10²¹ cm⁻³)", "HSE06": 0.097, "r²SCAN": 0.103, "TASK": 0.104, "LAK": 0.093}, {"member": "6.25% of the Ge sites (2.2×10²¹ cm⁻³)", "HSE06": 0.15, "r²SCAN": 0.158, "TASK": 0.163, "LAK": 0.144}], "agreement": {"margin": 0.01, "all methods": {"on_each_member's_sign": {"agree": 3, "disagree": 0}, "on_each_pair's_order": {"agree": 3, "disagree": 0}}, "TASK against r²SCAN": {"on_each_member's_sign": {"agree": 3, "disagree": 0}, "on_each_pair's_order": {"agree": 3, "disagree": 0}, "mean_difference": 0.00267, "mean_absolute_difference_as_percent_of_the_mean_size": 2.6, "mean_absolute_difference_in_changes_between_members_as_percent_of_their_mean_size": 3.7}, "LAK against r²SCAN": {"on_each_member's_sign": {"agree": 3, "disagree": 0}, "on_each_pair's_order": {"agree": 3, "disagree": 0}, "mean_difference": -0.00967, "mean_absolute_difference_as_percent_of_the_mean_size": 9.3, "mean_absolute_difference_in_changes_between_members_as_percent_of_their_mean_size": 8.4}, "HSE06 against r²SCAN": {"on_each_member's_sign": {"agree": 2, "disagree": 0}, "on_each_pair's_order": {"agree": 1, "disagree": 0}, "mean_difference": -0.007, "mean_absolute_difference_as_percent_of_the_mean_size": 5.4, "mean_absolute_difference_in_changes_between_members_as_percent_of_their_mean_size": 3.6}}}, {"quantity": "the lattice's mean linear strain over the dopants' density, in Å³", "methods_and_checks": ["r²SCAN in VASP 6.6.1 (our patched build): the stress of an ordered supercell, relaxed at the undoped lattice, over the host's stiffness. Against measured lattices, for 17 dopants in Si, Ge, diamond, GaAs, GaSb and two oxides, the median error in the strain over the dopants' density was 0.25 Å³, or 9%, with every sign right, which passed our check. In those oxides, Nb's in SrTiO₃ was 1% too large, and Sn's in In₂O₃ 37% too small. It has no layered host."], "members": [{"member": "2.08% of the Ge sites (7.5×10²⁰ cm⁻³)", "r²SCAN": -1.58}, {"member": "4.17% of the Ge sites (1.5×10²¹ cm⁻³)", "r²SCAN": -1.56}, {"member": "6.25% of the Ge sites (2.2×10²¹ cm⁻³)", "r²SCAN": -1.56}]}]}